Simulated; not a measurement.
{"formula": "K3H5P4O14", "space_group": "C2/c", "property": "surface energy and band edges", "of": {"face": "(3 1 -1)", "terminations": ["H (out of KHO2), with HO (out of HPO2) at 0.63 Å, KHO2 (out of K2H3O4) at 1.26 Å, P at 1.98 Å, PO (out of HPO2) at 2.10 Å, 2 O at 2.29 Å, 2 O at 2.43 Å, KO2 (out of KHO2) at 2.85 Å and PO at 3.03 Å beneath it as cut", "H (out of KHO2), with HO (out of HPO2) at 0.63 Å, KH2O2 (out of K2H3O4) at 1.28 Å, P at 1.98 Å, PO (out of HPO2) at 2.10 Å, 2 O at 2.29 Å, 2 O at 2.43 Å, KO2 (out of KHO2) at 2.85 Å and PO at 3.03 Å beneath it as cut"]}, "method": {"name": "r²SCAN on a slab", "program": "dft"}, "notes": ["The cut isn't flat, but goes round some atoms.", "The cut breaks 11.7 K–O (2.81 to 2.96 Å) and 0.7 H–O (1.20 Å) bonds per nm², besides 4.4 H···O (1.56 to 1.58 Å) hydrogen bonds, for the two new faces together.", "The slab's two sides differ, so its energy and stress are their means, and any pair of numbers is in the order of the terminations.", "The slab is bare and stoichiometric. A learned potential (PET-OMat) chose its cut.", "The remaining notes are on the crystal's structure and ground state.", "The gap in r²SCAN is typically 20 to 30% too narrow, by our tests."], "caution": "Some of these results are doubtful; see the notes after them.", "structure": {"cell": {"a": 17.195, "b": 8.937, "c": 10.949, "beta": 128.98}, "sites": [["K", "4e", 0, 0.4402, 0.25], ["K", "8f", 0.1519, 0.0545, 0.3851], ["H", "4a", 0, 0, 0], ["H", "8f", 0.1733, 0.3196, 0.0532], ["H", "8f", 0.2501, 0.0316, 0.734], ["P", "8f", 0.0323, 0.2392, 0.9844], ["P", "8f", 0.1782, 0.3088, 0.6902], ["O", "8f", 0.0095, 0.0786, 0.9212], ["O", "8f", 0.0688, 0.2534, 0.1478], ["O", "8f", 0.0674, 0.3363, 0.6367], ["O", "8f", 0.1012, 0.3144, 0.9544], ["O", "8f", 0.1738, 0.3152, 0.5502], ["O", "8f", 0.2185, 0.1666, 0.788], ["O", "8f", 0.2374, 0.4424, 0.808]], "relaxed_in": "r²SCAN", "starting_structure": "a measured one from the Crystallography Open Database", "slab": {"atoms": 260, "thickness_A": 24.0, "surface_cell": {"a": 9.76, "b": 14.13, "gamma": 98.6}}}, "values": {"mean_surface_energy_J_per_m2": null, "ionisation_energy_eV": null, "electron_affinity_eV": null}, "ground_state": {"method": "r²SCAN", "program": "dft", "energy_above_hull_meV_per_atom": 0, "magnetic_order": "none"}, "notes_on_the_results": {"notes": ["As cut, the slab has an electric field inside, from a polar cut or from charge that passes between its sides, and it wasn't relaxed. Another termination of this face needn't have one. Such a field tilts a slab's levels, and makes its energy depend on its thickness. So its figures are unreliable, and none is given as a value."], "on_the_method": {"known_error": "None applies, since it gives no value."}}, "run_times": {"this_property": ["The learned potential PET-OMat, first guess at the structure, which DFT may not use (52 atoms): 12 s on 4 vCPUs (Intel Xeon).", "The learned potential PET-OMat, screening and relaxations of candidate slabs, 7 runs: from 12 s (at most 128 atoms) to 11 min (at most 200 atoms, 6 faces) on 16 vCPUs, summing to 43 min.", "r²SCAN relaxation in a fixed cell, 4 runs (4 k-points, cell with vacuum): from 80 s (104 atoms, 13 steps) to 2.0 min (156 atoms, 10 steps) on 16 vCPUs (AMD EPYC), summing to 6.2 min.", "r²SCAN single point, 20 runs: from 14 s (52 atoms, 3×3×3 k-mesh) to 15 min (260 atoms, 24 k-points, cell with vacuum) on 16 vCPUs, summing to 50 min.", "r²SCAN single point with band energies, 3 runs: from 9 s (52 atoms, 16 k-points, bands at 1 k-point) to 2.3 min (156 atoms, 9 k-points, bands at 14 k-points, cell with vacuum) on 16 vCPUs (AMD EPYC), summing to 3.9 min.", "HSE06 single point with band energies (52 atoms, 16 k-points, bands at 2 k-points): 36 s on 32 vCPUs (Intel Xeon).", "HSE06 single point, 2 runs (104 atoms, 4 k-points, cell with vacuum): 4.2 to 4.3 min each on 16 vCPUs (Intel Xeon).", "Together these used 30 vCPU-hours.", "These runs were for 5 cuts of its faces together."]}}